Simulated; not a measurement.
{"formula": "AuSbF6", "space_group": "Fm-3m", "property": "refractive index and optical absorption", "method": {"name": "r²SCAN with spin–orbit coupling, by independent particles, with the shift that would give HSE06's gap without the coupling, and without excitons, local fields or phonons", "program": "dft", "known_error": "In our tests it missed 15 measured gaps of compounds of Tl, Pb or Bi by 0.4 eV on average, mostly too low, and eight refractive indices were 4% too high."}, "notes": ["Each transition is smeared by 0.1 eV, which limits how well an onset is placed.", "The onsets share the error of HSE06's gap. In our tests on 31 oxides and halides of Zn, Cd, Ga, In, Ge, Sn or Sb, HSE06's gap was nearly always narrower than the measured one, by 0.55 eV on average.", "The remaining notes are on the crystal's structure and ground state.", "With spin–orbit coupling a gap in r²SCAN is usually too narrow, so it needn't be nearer the real one than the gap without."], "caution": "Some of these results are doubtful; see the notes after them.", "values": {"refractive_index_at_long_wavelengths": 1.55, "electronic_permittivity": 2.39, "refractive_index_at_589_nm": 1.65, "abbe_number": null, "onset_of_direct_absorption_at_1_per_μm_eV": 1.87, "onset_above_band_gap_eV": 0.15, "onset_of_direct_absorption_at_10_per_μm_eV": 4.41, "direct_absorption_at_589_nm_per_μm": 2.3, "efficiency_of_an_ideal_solar_cell_0.5_μm_thick_by_direct_absorption_percent": 23.3}, "structure": {"cell": {"a": 8.735}, "sites": [["Au", "4a", 0, 0, 0], ["Sb", "4b", 0.5, 0.5, 0.5], ["F", "24e", 0.2821, 0, 0]], "relaxed_in": "r²SCAN", "starting_structure": "a calculated one from the Alexandria database"}, "ground_state": {"method": "r²SCAN", "program": "dft", "energy_above_hull_meV_per_atom": 83, "magnetic_order": "none"}, "notes_on_the_results": {"notes": ["Every transition is moved up by 1.27 eV, which without the coupling would make the least direct gap 2.07 eV, as in HSE06. The coupling narrows r²SCAN's least direct gap by 0.34 eV, to 0.46 eV, which the shift makes 1.73 eV. It narrows r²SCAN's band gap by 0.34 eV, and the same change turns the 2.07 eV in HSE06 into 1.72 eV.", "Up to 9 eV, the mean ε₂, smoothed, has peaks of 0.58 at 3.6 eV, 1.4 at 4.8 eV and 0.91 at 8.6 eV.", "Light of 589 nm lies above the direct gap, so the index there is the real part of a complex one, which we haven't tested and which can change fast with the wavelength. The index doesn't rise from 656 nm to 486, where it is 1.66 and 1.61, so it has no Abbe number.", "Sunlight (AM1.5G) offers 21.8 mA/cm² above the band gap of 1.72 eV, of which a film 500 nm thick on a mirror, with no reflection at its front, absorbs 17.8. With only the radiative loss of a perfect absorber with that gap, a film's efficiency would be 23.3%. That is as uncertain as the absorption near the edge.", "Without the coupling, by the same functional and shift, absorption would reach 1 per μm at 2.29 eV, which is 0.22 eV above its band gap of 2.07 eV; at 589 nm the absorption would be 0.12 per μm and the index 1.60; a film's efficiency would be 15.4%.", "The shift exceeds the unshifted direct gap with the coupling, so the strength of the absorption near the edge is uncertain.", "The remaining notes are on the crystal's structure and ground state.", "In our tests on compounds of Rh, Ir, Pd, Pt or Au with oxygen or a halogen, so narrow a gap in r²SCAN was typically 45 to 65% narrower than HSE06's, which may itself be too wide."]}, "run_times": {"this_property": ["HSE06 single point with band energies (8 atoms, 5×5×5 k-mesh, bands at 3 k-points): 25 s on 16 vCPUs (AMD EPYC).", "r²SCAN+SOC single point with band energies (8 atoms, 5×5×5 k-mesh, with a search for the band edges over many further k-points): 7 s on 16 vCPUs (AMD EPYC).", "r²SCAN+SOC single point with independent-particle optics (8 atoms, 6×6×6 k-mesh, 30×30×30 k-mesh for the optics, 66 empty bands): 16 min on 16 vCPUs (AMD EPYC).", "r²SCAN single point with independent-particle optics (8 atoms, 6×6×6 k-mesh, 30×30×30 k-mesh for the optics, 33 empty bands): 67 s on 16 vCPUs (AMD EPYC).", "r²SCAN single point with independent-particle optics (8 atoms, 6×6×6 k-mesh, 33 empty bands): 44 s on 4 vCPUs (AMD EPYC).", "Together these used 4.7 vCPU-hours."]}}